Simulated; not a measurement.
{"formula": "YFeAl5", "space_group": "P4/mmm", "property": "magnetic ordering temperature, exchange couplings and magnons", "method": {"name": "r²SCAN linear response, with a classical Monte Carlo", "program": "The DFT code and UppASD 6.0.2"}, "notes": ["The spins are turned slightly, with all the electrons free to relax, and the energy is mapped on E = −Σ J e·e over pairs of unit vectors, so a positive J favours parallel spins.", "The Curie–Weiss temperature is much rougher than an ordering temperature, and can have the wrong sign where couplings compete.", "A coupling's neighbours are the number of such pairs that an atom of its first site has, on average.", "The remaining notes are on the crystal's structure and ground state.", "r²SCAN puts the magnetic metals Cr, Fe and Co too low in energy beside many of their compounds, so one that has been made can seem unstable, most of all where that element is among its competing phases.", "r²SCAN can give a metal moments that are too large, or that the real one lacks, and can choose the wrong order."], "caution": "Some of these results are doubtful; see the notes after them.", "structure": {"cell": {"a": 4.223, "c": 6.867}, "sites": [["Y", "1a", 0, 0, 0], ["Fe", "1b", 0, 0, 0.5], ["Al", "1c", 0.5, 0.5, 0], ["Al", "4i", 0, 0.5, 0.3114]], "relaxed_in": "r²SCAN", "starting_structure": "a calculated one from the Alexandria database"}, "values": {"neel_temperature_K": 791, "mean_field_temperature_K": 979, "curie_weiss_temperature_K": -387, "model_keeps_the_order": true, "magnon_bandwidth_meV": 444, "fastest_magnon_speed_km_per_s": 210, "slowest_magnon_speed_km_per_s": 140, "mean_spins_with_what_they_induce_μB": {"Fe": 1.3}, "chief_couplings": [{"pair": "Fe–Fe", "distance_Å": 4.22, "neighbours": 4, "spins": "opposed", "J_meV": -36.8}, {"pair": "Fe–Fe", "distance_Å": 5.97, "neighbours": 4, "spins": "parallel", "J_meV": 9.9}, {"pair": "Fe–Fe", "distance_Å": 6.87, "neighbours": 2, "spins": "opposed", "J_meV": 10.1}, {"pair": "Fe–Fe", "distance_Å": 8.06, "neighbours": 8, "spins": "parallel", "J_meV": 2.1}, {"pair": "Fe–Fe", "distance_Å": 9.1, "neighbours": 8, "spins": "opposed", "J_meV": -3.8}, {"pair": "Fe–Fe", "distance_Å": 9.44, "neighbours": 8, "spins": "opposed", "J_meV": -1.8}]}, "ground_state": {"method": "r²SCAN", "program": "dft", "energy_above_hull_meV_per_atom": 37, "magnetic_order": "antiferromagnetic"}, "notes_on_the_results": {"notes": ["In this calculation it is a metal.", "All of one atom's couplings add up to: Fe +253 meV. In such a sum each counts as positive where it favours this order. The model fades them out between 12 and 24 Å, and each sum is of the faded ones, though the chief couplings are given whole. In the model, parallel spins lie 177 meV per spin above this order, with the structure held.", "In the model this order is stable against every small turn, so no spiral, canting or other order lies lower.", "The magnons are from linear spin-wave theory without anisotropy. The higher magnons would be broadened by the electrons' spin flips.", "The response is on a k-mesh of 432 points, with a smearing of 0.1 eV.", "A metal's distant couplings converge slowly. In our test on 142 metals of up to 16 atoms, by the force theorem, a k-mesh 1.5 times as fine, with the couplings faded out by 36 Å, changed the mean-field temperature by a median 1%. It changed those stiffnesses and magnon speeds that we would give as values by a median 3%, and one in ten by over 14%, and it reversed the order's stability against small turns in 9 of the metals."]}, "run_times": {"this_property": ["r²SCAN single point (14 atoms, 75 k-points, spin-polarised, light settings): 14 s on 4 vCPUs (AMD EPYC).", "r²SCAN single point with exchange couplings (14 atoms, 432 k-points, spin-polarised): 7.1 min on 4 vCPUs (Intel Xeon).", "UppASD, classical Heisenberg Monte Carlo temperature scan with the model's ground state and spin waves (2 spins and 482 couplings per cell, supercells of some thousands of spins): 4.2 min on 2 vCPUs (AMD EPYC).", "Together these used 38 vCPU-minutes."]}}